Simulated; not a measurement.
{"formula": "Y5ScMg4", "space_group": "P4/mmm", "property": "magnetic ground state among collinear orders", "method": {"name": "r²SCAN", "program": "dft", "known_error": "On metals with no moment on V to Ni or in an f shell in our tests, it told rightly whether a magnet has a net moment or is an antiferromagnet in 4 of 7, gave moments to 7 of 18 that have no magnetic order, and made weak magnets' moments several times too large. Its competing phases and elements may have used any of our builds. Put on one zero, their energies agreed within 0.13 meV per atom in nine of ten, but about one magnetic run in fifty ended in another state."}, "notes": ["The moments are spins alone, and a site's is that within a sphere whose radius is about 0.4 of its atom's shortest bond.", "A label such as Y2 counts that element's sites, in the structure's order.", "r²SCAN can give a metal moments that are too large, or that the real one lacks, and can choose the wrong order."], "caution": "Some of these results are doubtful; see the notes after them.", "values": {"magnetic_order": "antiferromagnetic", "kind_of_order_is_decided_in_this_method": true, "net_moment_μB_per_formula_unit": 0.0, "site_moments_μB": {"Y2": [0.1, -0.1], "Y3": [0.13, -0.13], "Sc": [0.4, -0.4]}, "list_of_orders": [{"order": "the ground state's order", "energy_meV_per_magnetic_atom": -3.8}, {"order": "parallel spins", "energy_meV_per_magnetic_atom": -2.0}, {"order": "no moments", "energy_meV_per_magnetic_atom": 26}]}, "structure": {"cell": {"a": 3.753, "c": 19.921}, "sites": [["Y", "1a", 0, 0, 0], ["Y", "2g", 0, 0, 0.1957], ["Y", "2g", 0, 0, 0.3947], ["Sc", "1d", 0.5, 0.5, 0.5], ["Mg", "2h", 0.5, 0.5, 0.0982], ["Mg", "2h", 0.5, 0.5, 0.2949]], "relaxed_in": "r²SCAN", "starting_structure": "a calculated one from the Alexandria database"}, "ground_state": {"method": "r²SCAN", "program": "dft", "energy_above_hull_meV_per_atom": 21}, "notes_on_the_results": {"notes": ["By their coarse meshes of k-points, the list's energies can be several meV off.", "Spins are parallel out to 19.14 Å, and opposed in all of the Sc–Sc pairs at 19.92 Å and in none at 20.21 Å. The spins form alternating (001) layers, 19.9 Å apart.", "This is the lowest state found from 11 collinear starts. The list's distances and energies, per Sc, are from rougher runs with fewer k-points, on the structure relaxed from parallel spins. With the two compared states relaxed and with the full k-points, this state lies 13.5 meV per Sc below the state that is the list's zero. The list leaves out further states, from +10.0 up."]}}